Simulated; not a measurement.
{"film": "amorphous SnO₂", "defect": "one added H", "series": "Added H atoms in amorphous SnO₂, from site to site", "method": "Plane-wave PAW DFT in our DFT code, at the one k-point (¼, ¼, ¼) and at the film's own fixed lattice. r²SCAN found the structures, with the middle of a smooth cutoff at 330 eV in the searches and then at 540 eV. HSE06, DD-PBE0 and HISS are single points at those structures, at 510 eV. DD-PBE0 has 1/ε∞ = 0.259 of exact exchange, by the film's calculated ε∞, and HISS is a double range-separated hybrid. An even number of electrons was relaxed without spin, and then tested for a lower magnetic state in r²SCAN, but in the hybrids only at saddles with a narrow gap. \"HSE06, relaxed\" is no single point, but has each structure converged again in HSE06. At each charge DFT relaxed starting structures about the site, and for a full shell that stayed there a learned potential proposed more. The lowest form at the site was taken, which needn't be the lowest in the cell. Where hops were searched, it then settled, step by step, into any lower minimum that it reaches with its electrons kept, either over less than 0.2 eV or, if that minimum is no hop away, by a way no higher than its lowest hop. Values are for the settled form unless they say otherwise. H was searched throughout one sphere, of radius 3.5 Å about an O, so its forms lie at different places. At +1 it's a hydroxyl. At −1 it was searched as H⁻ on metal, and separately as a hydroxyl beside two electrons that metals trap within 4.2 Å of the H, and a level takes the lower of those in each method unless it says otherwise. That second search mostly began by drawing two metals together as the O between them made way, or by making room for a lone pair on any Sn, Sb or Ge. It had no learned potential, hops or settling, so how fast its form arises is unknown, and charge 0 wasn't started from it. A formation energy has the Fermi level at the conduction edge, counts O from ½O₂ and H from ½H₂ at rest, and has Kumagai and Oba's correction for a charge's images. A level (q/q′) is the Fermi level at which those charges tie. Levels are counted from the same method's conduction edge in the perfect cell, with its atoms at rest, so a negative one is in the gap and a positive one in the band. That edge is at Γ, from a 2×2×2 mesh. Electrons that spread over more than a quarter of the atoms are the band's, and give no value. Atoms' shares and charges, lengths and harmonic wavenumbers are r²SCAN's. A free energy adds the ideal gas and three modes for each atom that comes or goes, and no other change in the film's vibrations or edges. To see whether the glass itself had relaxed, each full shell's form was undone, with any missing O put back in the best of up to 25 holes. A form one hop away wasn't, and may include such a gain. It's the end of one of the lowest few hops, and others may end lower. A metal counts as bonded to O and to H within 2.6 and 2.35 Å for Sn. A bond to O is broken or made if it passes that by 0.15 Å on both sides. Coordinates are in Å from the O, the vacant site, the H or the middle of two H.", "film's_making": "The film is modelled by 6 cubic and periodic cells of 156 atoms, with no surface and no hydrogen of their own. They're fully oxidised (Sn at +4), so no cation dopes them, and they have no carriers. A learned potential cooled each from a melt, at 30 K/ps from 1,900 to 700 K, at no pressure. r²SCAN relaxed the cells to zero pressure, though a cube keeps a shear stress, mostly of 1 to 2 GPa, and aged them: it put a vacancy (neutral, and +2) or a proton at each O, or a hydride beside each metal atom, relaxed, undid that and relaxed again, and kept forms that were over 0.04 eV lower with no O–O or metal–metal bond. A wider search can still find lower ones. A sputtered or ALD film isn't made so, and its structure may differ.", "known_errors": "A random sample of defects was repeated, across some tens of amorphous oxides of In or Sn with various other cations. At the same structures, 34 r²SCAN levels differed in VASP by 0.03 eV, and 70 formation energies by 0.05 (root mean squares; 2 and 4% of the gap). From each method's conduction edge, 136 levels lay on average 0.53 eV higher in r²SCAN than in the RPA with G₀W₀'s edge, and 0.38 higher in HSE06 (20 and 14% of G₀W₀'s gap). DD-PBE0's and HISS's differed from the RPA's by 2 and 4% of it (root mean squares), though their gaps are 19 and 23% wider. None of those was a one-electron level, or that of a hydroxyl's own search. At 16 sites in ten oxides with other cations than In, Ga and Zn, about 50% more starts were added to r²SCAN's search for a hydroxyl at −1. Fourteen kept their energy within 0.05 eV. One came out 0.09 eV higher, and one 0.74 lower, which lowers its level by about a third of r²SCAN's gap. The following tests are of the same methods in amorphous In–Ga–Zn oxides. At 34 sites r²SCAN's search was repeated with twice the effort and another seed. Of their 60 forms, 49 kept their energy within 0.05 eV. Seven came out lower, by up to 0.4 eV (about 30% of r²SCAN's gap), and four higher, by up to 0.75. Forms in five compositions were relaxed again in cells eight times as large, in r²SCAN at the lower cutoff and with no new search. Some bare vacancies then gave their electrons to the band, and fell by 0.4 to 1.5 eV (30% of r²SCAN's gap or more), so the small cell can hold forms that a film wouldn't. They were all three neutral ones whose filled level lay within 0.3 eV of the conduction edge, three of 13 from there to 0.7, and seven of nine at +1 within 0.6, but none of 13 deeper forms. With electrons kept at the defect, 39 levels moved by 0.05 eV (root mean square; 4% of that gap), and 81 formation energies by 0.06, but 20 others, in which more than five atoms move over 0.5 Å, by 0.18 (15%). Those tests were made before the hydroxyl was searched at −1. With about twice the starts its energy stayed within 0.05 eV at 17 of 24 sites, fell at six, by up to 0.3 eV (about 25% of r²SCAN's gap), and rose at one, by 0.4. A site then also starts from the whole cell's other minima, which lowered about one in eight, by a median of 0.3 eV and up to 1.2. Others may be missed by as much. In cells eight times as large, 20 forms with two electrons trapped beside one H were relaxed again too. Five of the nine whose filled level lay over r²SCAN's conduction edge or within 0.3 eV of it gave them to the band, but none of 11 deeper ones. With their electrons kept, their levels moved by 0.05 eV (root mean square; 3% of r²SCAN's gap). With the hydroxyl, 13 r²SCAN levels differed in VASP by 0.02 eV (2% of the gap), and 11 lay on average 0.57 eV over the RPA's, HSE06's 0.36 over, DD-PBE0's 0.04 under and HISS's 0.06 over (19, 12, 1 and 2% of G₀W₀'s gap). The correction for images puts its whole charge at the H, which by a model of two point charges lowers its level by about 0.02 eV.", "lab_check": "Nothing that this method gives for defects in this film has been checked against measurements. Against six measured amorphous oxides with Sn or Mg, HSE06's gaps were on average 31% too narrow, and HISS's and DD-PBE0's 12 and 15% off (root mean squares). What follows is of the same method in oxides of In, Ga and Zn alone. We found no measured thermodynamic level or formation energy of this defect in an amorphous film, so those and their trends with composition are unchecked. r²SCAN and HSE06 make H a shallow donor in crystalline ZnO, In₂O₃ and β-Ga₂O₃, as H or muonium is observed to be, while DD-PBE0 and HISS put its (+1/−1) level 0.3 eV under β-Ga₂O₃'s conduction edge. In dense amorphous InGaZnO₄ each method makes the lowest H⁺ stabler than the lowest H⁻ up to the conduction edge, in all eight cells, and in HSE06 no neutral atom was stable at any of 58 sites, as measured carriers and muons imply. A hydroxyl beside two trapped electrons, which was searched after that check, is stabler than the cell's lowest H⁺ at the edge in one of them in DD-PBE0 and HISS, and in none in r²SCAN or HSE06. With no bar set, H⁻'s filled level there (at the 50 or so sites where it stood out from the valence band) was on average 27% shallower in HSE06 than a measured state that grows with H but may be OH's, and 3 to 6% deeper in HISS and DD-PBE0. Five of hydrogen's harmonic wavenumbers in crystalline ZnO and In₂O₃ were 5.3% from measured ones in r²SCAN (root mean square, with the stretches' anharmonicity taken out), which just misses our bar of 5%. HSE06's gap of amorphous InGaZnO₄ is 21% under measured ones, and DD-PBE0's and HISS's are 8 to 9% over.", "cell": {"atoms": "Sn52 O104", "side_Å": 12.71, "film's_density_g/cm³": 6.41}, "site": "cell 3, site 96, an O that was chosen at random, apart from its cell's others", "cell's_gap_eV": {"r²SCAN": 1.1, "HSE06": 2.09, "DD-PBE0": 2.88, "HISS": 3.09, "HSE06, relaxed": 2.17}, "calculated_static_permittivity_in_the_correction": 13.4, "charges": [{"charge": "+1", "starting_structures": "58, of which 7 went to another place or bonding", "hydrogen_is": "a hydroxyl", "hydrogen": [{"nearest_O_Å": 1.04, "next_O_Å": 1.49, "between_those_O_Å": 2.52, "nearest_O's_metals": "Sn at 2.00 Å (5 O), Sn at 2.06 Å (5 O)", "Bader_charge_e": 0.65}], "from_the_chosen_site_Å": 1.18, "film's_change": {"furthest_move": "Sn by 1.15 Å", "move_over_0.5_Å": "1 Sn and 1 O", "bonds_broken": "2 Sn–O", "bonds_made": "3 Sn–O"}, "atoms_within_3.5_Å_xyz": "H 0.00 0.00 0.00; O 1.01 -0.09 -0.22; O -1.47 0.13 0.15; O 0.16 2.39 0.62; Sn 1.94 1.61 0.26; Sn 1.25 -1.73 -1.44; O -0.72 -1.97 -1.74; Sn -1.83 2.10 0.43; Sn -2.43 -0.94 -1.20; O 0.73 -1.28 2.70; O 1.35 -2.86 0.20; O -0.02 1.13 -3.04", "H's_wavenumbers_cm⁻¹": [2316, 1444, 921], "formation_energy_eV": {"r²SCAN": -1.43, "HSE06": -1.42, "DD-PBE0": -1.09, "HISS": -1.13, "HSE06, relaxed": -1.38}, "of_which_the_images'_correction_in_r²SCAN_eV": 0.12, "to_add_for_a_free_energy_eV": {"for its H, against 0.05 bar of H₂": {"100 °C": 0.41}}}, {"charge": "0", "searched_without": "any start from the hydroxyl beside trapped electrons, which with one electron may be a form too, and the lowest", "starting_structures": "2, of which 2 gave electrons to the conduction band", "no_form": "r²SCAN found none here, and the hybrids weren't tried."}, {"charge": "−1", "searched_as": "H⁻ on metal", "starting_structures": "45, of which 18 gave electrons to the conduction band", "hydrogen_is": "H on metal", "hydrogen": [{"nearest_O_Å": 2.396, "its_metals": "Sn at 1.72 Å (5 O)", "Bader_charge_e": -0.34}], "from_the_chosen_site_Å": 2.99, "film's_change": {"furthest_move": "O by 0.74 Å", "move_over_0.5_Å": "2 O", "bonds_made": "2 Sn–O"}, "atoms_within_3.5_Å_xyz": "H 0.00 0.00 0.00; Sn -1.68 0.34 -0.20; O 2.34 -0.30 0.44; O -2.00 -0.72 1.59; O -1.41 1.00 -2.10; O -1.85 -1.55 -1.45; O 1.42 -0.55 -2.38; O -2.13 2.09 0.58; O 1.78 2.06 -1.43; Sn -0.16 -1.78 -2.55; O 1.24 -2.69 -1.09; O 0.74 0.81 2.97; Sn 2.25 -0.48 2.44; O 0.59 -1.67 2.87; O 0.67 3.22 0.87; Sn 2.91 -1.45 -1.12", "H's_wavenumbers_cm⁻¹": [1896, 723, 563], "highest_filled_Kohn–Sham_level_with_over_8%_on_H,_where_near_or_over_the_valence_edge_eV": {"r²SCAN": -0.85, "HSE06": -1.62, "DD-PBE0": -2.39, "HISS": -2.42, "HSE06, relaxed": -1.66}, "formation_energy_eV": {"r²SCAN": 1.32, "HSE06": 1.28, "DD-PBE0": 0.94, "HISS": 0.94, "HSE06, relaxed": 1.25}, "of_which_the_images'_correction_in_r²SCAN_eV": 0.12, "to_add_for_a_free_energy_eV": {"for its H, against 0.05 bar of H₂": {"100 °C": 0.31}}}, {"charge": "−1", "searched_as": "a hydroxyl beside two trapped electrons", "starting_structures": "126, of which 73 gave electrons to the conduction band, 9 went to another place or bonding and 13 trapped their charge elsewhere in the film", "hydrogen_is": "a hydroxyl", "hydrogen": [{"nearest_O_Å": 0.989, "next_O_Å": 1.76, "between_those_O_Å": 2.69, "nearest_O's_metals": "Sn at 2.03 Å (6 O), Sn at 2.26 Å (4 O)", "Bader_charge_e": 0.62}], "trapped_electrons": {"of_the_highest_filled_level": "Sn with 4 O has 29% (and gains 0.84 e)"}, "from_the_chosen_site_Å": 2.33, "film's_change": {"furthest_move": "O by 1.29 Å", "move_over_0.5_Å": "4 O", "bonds_broken": "1 Sn–O", "bonds_made": "2 Sn–O"}, "atoms_within_3.5_Å_xyz": "H 0.00 0.00 0.00; O -0.32 0.32 -0.88; O 1.15 -0.76 1.10; Sn 1.56 -0.17 -2.03; Sn -1.06 2.21 -0.96; O -2.32 1.39 0.56; O -0.73 -2.78 0.42; Sn 1.86 0.62 2.30; O 0.38 3.00 0.40; Sn 1.31 -2.70 0.60; O 0.08 1.46 2.69; O -1.60 -0.80 2.51; O 2.74 1.36 -0.83; Sn -2.47 -1.87 0.99; O -2.77 -1.56 -0.99; Sn -1.94 1.29 2.58", "H's_wavenumbers_cm⁻¹": [3260, 1055, 846], "trapped_electrons'_Kohn–Sham_level_eV": {"r²SCAN": 0.12, "HSE06": -0.24, "DD-PBE0": -0.91, "HISS": -0.57, "HSE06, relaxed": -0.57}, "formation_energy_eV": {"r²SCAN": 0.3, "HSE06": 0.17, "DD-PBE0": -0.15, "HISS": 0.02, "HSE06, relaxed": 0.1}, "of_which_the_images'_correction_in_r²SCAN_eV": 0.03, "to_add_for_a_free_energy_eV": {"for its H, against 0.05 bar of H₂": {"100 °C": 0.44}}, "relaxed_at_+1,_in_r²SCAN_at_the_lower_cutoff": {"over_the_form_given_at_+1_eV": 0.82, "film's_furthest_atom_from_its_first_place_Å": 1.27}}], "level_(+1/−1)_from_the_conduction_edge_eV": {"r²SCAN": 0.87, "HSE06": 0.79, "DD-PBE0": 0.47, "HISS": 0.57, "HSE06, relaxed": 0.74}, "that_level_with_each_form_at_−1_eV": {"searched as H⁻ on metal": {"r²SCAN": 1.38, "HSE06": 1.35, "DD-PBE0": 1.01, "HISS": 1.03, "HSE06, relaxed": 1.32}, "searched as a hydroxyl beside two trapped electrons": {"r²SCAN": 0.87, "HSE06": 0.79, "DD-PBE0": 0.47, "HISS": 0.57, "HSE06, relaxed": 0.74}}, "stable_charge_at_the_conduction_edge,_before_any_hop": {"r²SCAN": "+1", "HSE06": "+1", "DD-PBE0": "+1", "HISS": "+1", "HSE06, relaxed": "+1"}, "those_methods_agree_on_it": true, "notes": ["At charge +1, the film doesn't go back once the defect is undone, but in r²SCAN stays 0.18 eV over where it began.", "In the second form at −1, in r²SCAN and HSE06, the highest filled level lies over the conduction edge or within 0.3 eV of it, so in a larger cell the band may take its electrons.", "In the second form at −1, the film doesn't go back once the defect is undone, but in r²SCAN stays 0.66 eV over where it began."], "note_on_the_runs": "A run of rough relaxations has up to four, with the time of all and the steps of the longest.", "run_times": ["rough r²SCAN relaxations of a search, in our DFT code, 66 runs (156 to 157 atoms): 52 to 2,369 s each on 4 vCPUs (AMD EPYC, AMD EPYC 9755, Intel Xeon).", "relaxations with a learned potential, and not DFT, 2 runs (157 atoms): 4 to 7 s each on one shared H100.", "r²SCAN relaxation and single point, in our DFT code, 7 runs (156 to 157 atoms): 189 to 292 s each on 8 vCPUs (AMD EPYC, AMD EPYC 9755, Intel Xeon).", "single points in HSE06, DD-PBE0, HISS, with the search for lower states, in our DFT code, 4 runs (156 to 157 atoms): 34 to 38 s each on one H100.", "HSE06 relaxation and single point, in our DFT code, 4 runs (156 to 157 atoms): 19 to 27 s each on one H100.", "r²SCAN force constants by finite differences, in our DFT code, 3 runs (157 atoms): 211 to 695 s each on 8 vCPUs (AMD EPYC 9755).", "the molecule H₂ in each method, in our DFT code (2 atoms): 61 s on one H200.", "single points in r²SCAN, HSE06, DD-PBE0, HISS, with the search for lower states, in our DFT code (156 atoms): 111 s on one H100.", "single points in HSE06, with the search for lower states, in our DFT code (156 atoms): 38 s on one H100."]}